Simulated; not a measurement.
{"formula": "RhPtIn2", "space_group": "P4/mmm", "property": "plasma frequency and Fermi velocity", "method": {"name": "r²SCAN", "program": "The DFT code and BoltzTraP2 26.3.1", "known_error": "In our tests on 28 metals, its plasma frequencies missed the measured ones by 13% in the median and were mostly too high, most of all in the magnets Fe and FeSn, at 1.7 and 2.6 times the measured."}, "notes": ["BoltzTraP2 interpolated the bands from 1768 irreducible k-points. The sums over the Fermi surface are at 300 K, without spin–orbit coupling. The plasma frequency is Drude's, unscreened. All electrons are taken to have one mean free path λ, which isn't calculated. Correlations that make electrons heavier are left out."], "caution": "The crystal's structure or ground state is in some doubt; see the notes after the results.", "values": {"plasma_frequency_eV": 6.39, "rms_fermi_velocity_1e5_m_per_s": 9.06, "resistivity_times_mean_free_path_1e-16_ohm_m2": 12.0, "lowest_plasma_frequency_eV": 5.28, "highest_plasma_frequency_eV": 8.16, "resistivity_times_mean_free_path_along_best_axis_1e-16_ohm_m2": 7.63, "resistivity_times_mean_free_path_along_worst_axis_1e-16_ohm_m2": 16.9}, "structure": {"cell": {"a": 4.304, "c": 3.677}, "sites": [["Rh", "1a", 0, 0, 0], ["Pt", "1c", 0.5, 0.5, 0], ["In", "2e", 0, 0.5, 0.5]], "relaxed_in": "r²SCAN", "starting_structure": "a calculated one from the Alexandria database"}, "ground_state": {"method": "r²SCAN", "program": "dft", "energy_above_hull_meV_per_atom": 75, "magnetic_order": "none"}, "notes_on_the_results": {"notes": ["The plasma frequency is 5.28 eV in the ab plane and 8.16 along c, with a root mean square of 6.39. On their own k-mesh, these sums have 0.32 states per eV and atom at the Fermi level.", "The resistivity times λ is 16.9 × 10⁻¹⁶ Ω m² in the ab plane and 7.63 along c, with a harmonic mean of 12.0.", "The remaining notes are on the crystal's structure and ground state.", "The crystal's relaxation moved far from the starting structure.", "The crystal's relaxation began in space group Cmmm with 4 atoms in the primitive cell, and ended within 0.03 Å of the higher symmetry of space group P4/mmm."]}, "run_times": {"this_property": ["r²SCAN single point with band energies, 6 runs (4 atoms, 686 k-points): from 11 s (bands at 115 k-points) to 31 s (bands at 320 k-points) on 4 vCPUs (Intel Xeon), summing to 2.1 min.", "r²SCAN single point with band energies (4 atoms, 686 k-points, bands at 1,768 k-points): 19 s on 16 vCPUs (Intel Xeon).", "BoltzTraP2, band interpolation and Boltzmann transport, 4 runs (4 atoms, 3 bands): from 11 s (115 irreducible k-points) to 30 s (1,768 irreducible k-points) on 4 vCPUs (AMD EPYC), summing to 67 s.", "Together these used 18 vCPU-minutes."]}}